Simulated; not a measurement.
{"formula": "BiGaWO6", "space_group": "P-31c", "property": "Raman spectrum", "method": {"name": "harmonic modes at Γ, from force constants, Born charges and Raman tensors by perturbation theory in r²SCAN, with Placzek's formula for a powder's areas at 532 nm and 300 K, off resonance", "program": "The DFT code, with our own scripts for the modes, their symmetries and their areas", "known_error": "In our tests on 40 insulators, half of 110 measured Raman lines were met within 1.4%, and nine in ten within 7%; none of those crystals had an imaginary mode at Γ."}, "notes": ["Strongest means of largest area. Widths aren't calculated, and a narrow line may stand taller.", "Only a few kinds of bond are examined in naming a mode's motion, so it may also stretch others.", "The vibrations are calculated without spin–orbit coupling, which can shift them with such heavy atoms.", "The remaining notes are on the crystal's structure and ground state.", "The gap in r²SCAN is typically 20 to 30% too narrow, by our tests.", "With spin–orbit coupling a gap in r²SCAN is usually too narrow, so it needn't be nearer the real one than the gap without."], "caution": "Some of these results are doubtful; see the notes after them.", "structure": {"cell": {"a": 5.157, "c": 9.907}, "sites": [["Bi", "2b", 0, 0, 0], ["Ga", "2c", "1/3", "2/3", 0.25], ["W", "2d", "2/3", "1/3", 0.25], ["O", "12i", 0.0078, 0.3763, 0.642]], "relaxed_in": "r²SCAN", "starting_structure": "a calculated one from the Alexandria database"}, "values": {"lines_allowed_by_symmetry": 11, "strongest_line_cm-1": null, "strongest_line_percent_of_area": null, "strongest_line_efficiency_1e-9_per_cm_per_sr": null, "total_efficiency_1e-9_per_cm_per_sr": null, "lines": [{"frequency_cm-1": 89, "symmetry": "Eg", "area_percent_of_strongest": null, "kinetic_energy_and_motion": "W 55%, O 23%, Ga 21%"}, {"frequency_cm-1": 216, "symmetry": "Eg", "area_percent_of_strongest": null, "kinetic_energy_and_motion": "O 75%"}, {"frequency_cm-1": 252, "symmetry": "Eg", "area_percent_of_strongest": null, "kinetic_energy_and_motion": "O 87%"}, {"frequency_cm-1": 284, "symmetry": "Eg", "area_percent_of_strongest": null, "kinetic_energy_and_motion": "Ga 61%, O 27%"}, {"frequency_cm-1": 352, "symmetry": "A1g", "area_percent_of_strongest": null, "kinetic_energy_and_motion": "O 100%"}, {"frequency_cm-1": 402, "symmetry": "Eg", "area_percent_of_strongest": null, "kinetic_energy_and_motion": "O 95%; stretches Ga–O"}, {"frequency_cm-1": 482, "symmetry": "Eg", "area_percent_of_strongest": null, "kinetic_energy_and_motion": "O 96%"}, {"frequency_cm-1": 589, "symmetry": "Eg", "area_percent_of_strongest": null, "kinetic_energy_and_motion": "O 100%; stretches W–O"}, {"frequency_cm-1": 594, "symmetry": "A1g", "area_percent_of_strongest": null, "kinetic_energy_and_motion": "O 100%; stretches Ga–O"}, {"frequency_cm-1": 627, "symmetry": "Eg", "area_percent_of_strongest": null, "kinetic_energy_and_motion": "O 96%; stretches W–O"}, {"frequency_cm-1": 794, "symmetry": "A1g", "area_percent_of_strongest": null, "kinetic_energy_and_motion": "O 100%; stretches W–O"}], "optical_modes_by_where_symmetry_allows_them": {"Raman": "3A1g + 8Eg", "infrared": "5A2u + 9Eu", "neither Raman nor infrared": "4A1u + 5A2g"}, "mean_electronic_permittivity": 5.92}, "ground_state": {"method": "r²SCAN", "program": "dft", "energy_above_hull_meV_per_atom": 57, "magnetic_order": "none"}, "notes_on_the_results": {"notes": ["By the unsettled areas, the line of largest area, at 794 cm⁻¹ and of symmetry A1g, has an efficiency of 1110 × 10⁻⁹ per cm and steradian, and 40% of the area of all the lines. Together, they have 2766 × 10⁻⁹ per cm and steradian.", "No strongest line or area counts as a value, since the structure is unstable as calculated.", "In the vibration at 794 cm⁻¹, with the largest move of an atom taken as 0.1 Å, the first-order changes of length include +0.10 Å for W–O (1.92 Å long) and −0.07 Å for Bi–O (2.38 Å long).", "With a least direct gap of only 2.02 eV in r²SCAN, the Raman strengths are rough, and in our test a gap of 1.2 eV gave ZnO the wrong strongest line. They grow fast as a gap narrows, so any error in the gap shows in them, and a laser of 2.33 eV that is near the real gap, or above it, gives other strengths, by resonance.", "An imaginary frequency means that in r²SCAN the crystal would distort along that vibration. Moving the atoms along the vibration at 79i cm⁻¹ would lower the space group to P31c.", "An imaginary mode, A2u at 79i cm⁻¹, isn't Raman-active, and so isn't among the lines.", "Its harmonic spectrum, by frozen waves, has a mode of 79i cm⁻¹ at Γ, so the crystal may distort at 0 K, and all of this is for the undistorted structure."]}, "run_times": {"this_property": ["r²SCAN DFPT Γ-point phonons, permittivity and Born charges with their ground state (18 atoms, 75 k-points, further k-points of its own for the field's response): 99 s on 16 vCPUs (Intel Xeon).", "r²SCAN DFPT Raman tensors and χ⁽²⁾ with their ground state (18 atoms, 75 k-points, further k-points of its own for the field's response): 3.9 min on 16 vCPUs (Intel Xeon).", "Together these used 89 vCPU-minutes."]}}